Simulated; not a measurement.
{"material": "W₅Si₃ on N-terminated diamond(110)", "family": "contacts to diamond", "design": {"semiconductor": "diamond", "face": "(110)", "contact": "W5Si3", "termination": "N"}, "name": "W₅Si₃ on N-terminated diamond(110)", "semiconductor": "diamond", "semiconductor_face": "(110)", "contact": "W5Si3", "contact_structure": "W₅Si₃ type", "contact_space_group": "I4/mcm", "spin": "none, so any magnetic order is left out", "terminating_element": "N", "segregated_element": null, "method": "Periodic cells of alternating semiconductor and contact, each with two interfaces and its own orientation of the contact, which takes the strain. The learned potential PET-MAD chose each cell's endings and arrangement. Our DFT code then relaxed all but the semiconductor's middle in r²SCAN (PAW, 480 eV). A barrier joins r²SCAN's Fermi level to the bulk's HSE06 band edges through the electrostatic potential in that middle, with spin–orbit coupling in the valence edge. It and the interface energy are means of the cell's two interfaces. The interface energy is against the bulk semiconductor and the strained contact, whose strain energy is the learned potential's, at the chemical potentials given, which are in the middle of any range that is left free, and against the pure element for any added atoms. That with no reservoir has each cell at the potentials that favour it least, of those that the two crystals allow. A relaxation has settled once its forces are under 0.12 eV/Å and the next step promises under 0.03 eV, or once they are under 0.35 eV/Å and two steps have gained under 0.03 eV.", "check_against_measurements": {"summary": "This method failed its comparison with measurements on such contacts. Against published hole barriers of 38 contacts on bare or terminated diamond, it was 0.62 eV off (root mean square), and 0.31 eV too high on average. The difference between two contacts or terminations was 0.66 eV off, which ties with the 0.67 eV of predicting none. Compounds and interface energies are unchecked. That comparison came before terminated faces were made to keep their order, and a rerun of most of those cases was no better. The calculated gap is 5.30 eV, against a measured 5.47 (as quoted by Baumann and Nemanich, Journal of Applied Physics 83, 2072, 1998). So these values are this method's, and aren't known to be a real contact's.", "properties": {}}, "notes": ["with one cell, the barrier is that of the arrangement found, and another search could give a different one", "every interface is clean and at 0 K; the search lets the outer 3 to 4 Å of each crystal mix, which for a reactive metal can take up most or all of the contact, as that may be only 11 Å thick", "the search is short and can miss the lowest arrangement, and the barriers have no image lowering or band bending", "the k-mesh is shifted to leave out the zone's centre, so states at a band's very edge aren't sampled; a negative barrier means that the Fermi level lies in the band, and its size is rough", "VASP supplied the band edges' small steps from the k-mesh to the true extrema, and the spin–orbit shift", "each face has one terminating atom for each of its outer atoms, and the search favoured arrangements that keep that layer on it under the contact"], "electron_barrier_eV": 2.9, "hole_barrier_eV": 2.4, "hse06_band_gap_eV": 5.3, "interface_energy_J_per_m2": 6.18, "interface_energy_with_no_reservoir_J_per_m2": 6.26, "values_are": "means over the cells", "cells_without_a_result": 0, "barrier_standard_error_eV": 0.17, "barrier_standard_error_is": "from the 0.17 eV by which such a contact's cells usually scatter", "chemical_potentials_against_the_elements_eV": {"C": 0.0, "W": -0.13, "Si": -0.21}, "cells": [{"contact_face": "(110)", "contact_strains_percent": [4.7, 1.9], "area_angstrom2": 35.9, "formula": "C112N16Si16W24", "electron_barrier_eV": 2.9, "hole_barrier_eV": 2.4, "interface_energy_J_per_m2": 6.18, "k_mesh": [6, 4, 1], "largest_force_eV_per_angstrom": 0.297, "relaxation_settled": true, "thickest_mixed_layer_angstrom": 0.0, "contact_atoms": 40, "contact_atoms_over_3.6_angstrom_from_the_semiconductors": 34, "structure_from_the_learned_potential": {"lattice_angstrom": [[-5.035, 0.0, 0.0], [-2.518, -7.121, 0.0], [2.481, 1.784, 37.238]], "species": ["W", "W", "Si", "W", "W", "Si", "Si", "W", "W", "Si", "N", "N", "N", "N", "N", "N", "N", "N", "C", "C", "C", "C", "C", "C", "C", "C", "C", "C", "C", "C", "C", "C", "C", "C", "C", "C", "C", "C", "C", "C", "C", "C", "C", "C", "C", "C", "C", "C", "C", "C", "C", "C", "C", "C", "C", "C", "C", "C", "C", "C", "C", "C", "C", "C", "C", "C", "C", "C", "C", "C", "C", "C", "C", "C", "C", "C", "C", "C", "C", "C", "C", "C", "C", "C", "C", "C", "C", "C", "C", "C", "C", "C", "C", "C", "C", "C", "C", "C", "C", "C", "C", "C", "C", "C", "C", "C", "C", "C", "C", "C", "C", "C", "C", "C", "C", "C", "C", "C", "C", "C", "C", "C", "C", "C", "C", "C", "C", "C", "C", "C", "N", "N", "N", "N", "N", "N", "N", "N", "Si", "W", "W", "Si", "Si", "W", "W", "Si", "W", "W", "W", "Si", "Si", "W", "W", "W", "Si", "W", "W", "Si", "Si", "W", "W", "Si", "W", "W", "W", "Si", "Si", "W"], "cartesian_positions_angstrom": [[-1.878, -0.624, -15.254], [-6.928, -5.583, -15.252], [-1.902, -3.105, -14.322], [-4.416, -1.651, -14.208], [-4.402, -4.542, -14.202], [-5.657, -6.67, -13.238], [-3.145, -6.662, -13.174], [-1.914, -1.544, -12.269], [-1.832, -4.68, -12.269], [-4.456, -3.079, -12.142], [-3.371, -2.484, -10.814], [-5.452, -3.759, -10.79], [-2.85, -3.825, -10.711], [-0.936, -2.41, -10.688], [-2.223, -0.207, -10.666], [-6.601, -6.022, -10.665], [-3.81, -6.332, -10.561], [-2.485, -7.026, -10.561], [-3.654, -1.744, -9.497], [-5.165, -4.494, -9.485], [-2.66, -4.462, -9.417], [-2.402, -0.898, -9.406], [-1.118, -1.766, -9.402], [-3.88, -5.401, -9.405], [-6.416, -5.337, -9.404], [-4.931, -0.831, -9.403], [-3.774, -2.669, -8.23], [-5.047, -3.57, -8.222], [-2.548, -3.552, -8.195], [-1.233, -2.685, -8.188], [-2.503, -0.004, -8.16], [-6.312, -6.229, -8.16], [-3.8, -6.233, -8.138], [-7.535, -7.121, -8.136], [-3.786, -1.784, -6.935], [-5.031, -4.452, -6.93], [-2.522, -4.446, -6.921], [-1.262, -1.788, -6.915], [-6.293, -5.332, -6.916], [-2.524, -0.901, -6.917], [-3.778, -5.342, -6.903], [-5.04, -0.897, -6.905], [-3.783, -2.671, -5.67], [-5.033, -3.56, -5.67], [-2.526, -3.558, -5.668], [-6.3, -6.234, -5.664], [-1.258, -2.68, -5.663], [-2.519, -0.001, -5.661], [-2.521, -7.128, -5.655], [-3.775, -6.229, -5.649], [-3.776, -1.778, -4.408], [-5.038, -4.454, -4.41], [-2.518, -4.45, -4.406], [-5.039, -0.896, -4.404], [-6.296, -5.345, -4.409], [-2.52, -0.888, -4.403], [-1.266, -1.781, -4.406], [-3.778, -5.34, -4.398], [-5.036, -3.561, -3.147], [-6.294, -6.231, -3.147], [-2.518, -3.561, -3.147], [-3.777, -6.231, -3.147], [-2.518, 0.0, -3.147], [-3.777, -2.67, -3.147], [0.0, 0.0, -3.147], [-1.259, -2.67, -3.147], [-3.777, -1.78, -1.888], [-5.036, -4.451, -1.888], [-1.259, -1.78, -1.888], [-2.518, -4.451, -1.888], [-3.777, -5.341, -1.888], [-2.518, -0.89, -1.888], [-6.294, -5.341, -1.888], [-5.036, -0.89, -1.888], [-2.518, 0.0, -0.629], [-3.777, -2.67, -0.629], [0.0, 0.0, -0.629], [-1.259, -2.67, -0.629], [-2.518, -3.561, -0.629], [-3.777, -6.231, -0.629], [-5.036, -3.561, -0.629], [-6.294, -6.231, -0.629], [-3.777, -5.341, 0.629], [-2.518, -0.89, 0.629], [-6.294, -5.341, 0.629], [-5.036, -0.89, 0.629], [-1.259, -1.78, 0.629], [-2.518, -4.451, 0.629], [-3.777, -1.78, 0.629], [-5.036, -4.451, 0.629], [-2.518, -3.561, 1.888], [-3.777, -6.231, 1.888], [-5.036, -3.561, 1.888], [-6.294, -6.231, 1.888], [0.0, 0.0, 1.888], [-1.259, -2.67, 1.888], [-2.518, 0.0, 1.888], [-3.777, -2.67, 1.888], [-1.259, -1.78, 3.147], [-2.518, -4.451, 3.147], [-3.777, -1.78, 3.147], [-5.036, -4.451, 3.147], [-6.294, -5.341, 3.147], [-5.036, -0.89, 3.147], [-3.777, -5.341, 3.147], [-2.518, -0.89, 3.147], [-5.039, -3.553, 4.39], [-5.041, -7.121, 4.399], [-6.298, -6.23, 4.396], [-1.259, -2.658, 4.411], [-3.773, -6.237, 4.412], [-2.519, -3.551, 4.404], [-7.548, -7.119, 4.416], [-3.781, -2.672, 4.413], [-5.014, -4.448, 5.625], [-6.318, -5.328, 5.627], [-3.792, -5.336, 5.656], [-2.504, -4.443, 5.65], [-2.546, -0.893, 5.671], [-1.236, -1.766, 5.689], [-3.767, -1.783, 5.701], [-5.044, -0.888, 5.703], [-5.177, -7.105, 6.887], [-2.4, -3.55, 6.892], [-3.891, -6.249, 6.886], [-4.93, -3.622, 6.892], [-6.4, -6.171, 6.883], [-1.116, -2.681, 6.904], [-3.652, -2.705, 6.962], [-2.642, -7.091, 6.974], [-4.995, -4.55, 8.047], [-6.326, -5.24, 8.043], [-2.22, -4.245, 8.148], [-4.077, -5.555, 8.142], [-2.828, -0.642, 8.16], [-0.937, -2.04, 8.196], [-3.36, -1.976, 8.259], [-0.41, -0.709, 8.305], [-4.316, -1.278, 9.628], [-4.398, -6.886, 9.752], [-1.968, -2.89, 9.754], [-5.692, -4.878, 10.653], [-3.18, -4.881, 10.718], [-4.45, -2.761, 11.679], [-6.954, -6.977, 11.7], [-1.899, -1.318, 11.812], [-1.918, -3.795, 12.734], [-4.447, -5.957, 12.736], [-3.179, -1.321, 14.051], [-6.956, -6.06, 14.033], [-4.441, -3.691, 14.026], [-0.659, -1.309, 14.056], [-1.922, -3.807, 15.359], [-4.438, -5.947, 15.362], [-1.927, -1.316, 16.305], [-4.442, -2.782, 16.385], [-6.958, -6.966, 16.386], [-5.7, -4.874, 17.361], [-3.183, -4.876, 17.362], [-1.924, -2.786, 18.339], [-4.446, -6.965, 18.34], [-4.438, -1.317, 18.423], [-4.441, -3.81, 19.364], [-6.955, -5.946, 19.363], [-0.667, -1.313, 20.67], [-4.438, -6.064, 20.696], [-1.926, -3.693, 20.699], [-3.182, -1.322, 20.675]]}, "structure_relaxed_in_r2scan": {"lattice_angstrom": [[-5.035, 0.0, 0.0], [-2.518, -7.121, 0.0], [2.506, 1.779, 37.288]], "species": ["W", "W", "Si", "W", "W", "Si", "Si", "W", "W", "Si", "N", "N", "N", "N", "N", "N", "N", "N", "C", "C", "C", "C", "C", "C", "C", "C", "C", "C", "C", "C", "C", "C", "C", "C", "C", "C", "C", "C", "C", "C", "C", "C", "C", "C", "C", "C", "C", "C", "C", "C", "C", "C", "C", "C", "C", "C", "C", "C", "C", "C", "C", "C", "C", "C", "C", "C", "C", "C", "C", "C", "C", "C", "C", "C", "C", "C", "C", "C", "C", "C", "C", "C", "C", "C", "C", "C", "C", "C", "C", "C", "C", "C", "C", "C", "C", "C", "C", "C", "C", "C", "C", "C", "C", "C", "C", "C", "C", "C", "C", "C", "C", "C", "C", "C", "C", "C", "C", "C", "C", "C", "C", "C", "C", "C", "C", "C", "C", "C", "C", "C", "N", "N", "N", "N", "N", "N", "N", "N", "Si", "W", "W", "Si", "Si", "W", "W", "Si", "W", "W", "W", "Si", "Si", "W", "W", "W", "Si", "W", "W", "Si", "Si", "W", "W", "Si", "W", "W", "W", "Si", "Si", "W"], "cartesian_positions_angstrom": [[-1.893, -0.622, -15.287], [-6.911, -5.604, -15.287], [-1.89, -3.113, -14.316], [-4.41, -1.668, -14.241], [-4.395, -4.555, -14.238], [-5.66, -6.674, -13.258], [-3.143, -6.673, -13.192], [-1.954, -1.576, -12.261], [-1.809, -4.654, -12.26], [-4.42, -3.106, -12.201], [-3.38, -2.482, -10.808], [-5.432, -3.751, -10.802], [-2.826, -3.81, -10.694], [-0.948, -2.421, -10.69], [-2.227, -0.202, -10.669], [-6.584, -6.028, -10.665], [-3.801, -6.326, -10.566], [-2.494, -7.023, -10.562], [-3.65, -1.739, -9.5], [-5.161, -4.489, -9.498], [-2.656, -4.46, -9.416], [-2.392, -0.899, -9.414], [-1.119, -1.773, -9.412], [-3.879, -5.403, -9.41], [-6.416, -5.331, -9.411], [-4.934, -0.827, -9.406], [-3.769, -2.658, -8.228], [-5.041, -3.571, -8.226], [-2.548, -3.548, -8.201], [-1.229, -2.684, -8.198], [-2.504, -0.002, -8.163], [-6.308, -6.229, -8.162], [-3.799, -6.238, -8.142], [-7.53, -7.114, -8.138], [-3.779, -1.777, -6.939], [-5.029, -4.45, -6.936], [-2.519, -4.44, -6.928], [-1.257, -1.792, -6.927], [-6.291, -5.33, -6.92], [-2.518, -0.897, -6.918], [-3.776, -5.338, -6.911], [-5.036, -0.895, -6.909], [-3.776, -2.67, -5.676], [-5.033, -3.56, -5.673], [-2.518, -3.559, -5.668], [-6.293, -6.228, -5.661], [-1.257, -2.672, -5.666], [-2.518, 0.001, -5.658], [-2.517, -7.121, -5.658], [-3.775, -6.23, -5.659], [-3.775, -1.781, -4.409], [-5.039, -4.45, -4.408], [-2.522, -4.45, -4.407], [-5.032, -0.889, -4.404], [-6.297, -5.338, -4.405], [-2.516, -0.892, -4.405], [-1.256, -1.781, -4.406], [-3.782, -5.341, -4.404], [-5.036, -3.561, -3.147], [-6.294, -6.231, -3.147], [-2.518, -3.561, -3.147], [-3.777, -6.231, -3.147], [-2.518, 0.0, -3.147], [-3.777, -2.67, -3.147], [0.0, 0.0, -3.147], [-1.259, -2.67, -3.147], [-3.777, -1.78, -1.888], [-5.036, -4.451, -1.888], [-1.259, -1.78, -1.888], [-2.518, -4.451, -1.888], [-3.777, -5.341, -1.888], [-2.518, -0.89, -1.888], [-6.294, -5.341, -1.888], [-5.036, -0.89, -1.888], [-2.518, 0.0, -0.629], [-3.777, -2.67, -0.629], [0.0, 0.0, -0.629], [-1.259, -2.67, -0.629], [-2.518, -3.561, -0.629], [-3.777, -6.231, -0.629], [-5.036, -3.561, -0.629], [-6.294, -6.231, -0.629], [-3.777, -5.341, 0.629], [-2.518, -0.89, 0.629], [-6.294, -5.341, 0.629], [-5.036, -0.89, 0.629], [-1.259, -1.78, 0.629], [-2.518, -4.451, 0.629], [-3.777, -1.78, 0.629], [-5.036, -4.451, 0.629], [-2.518, -3.561, 1.888], [-3.777, -6.231, 1.888], [-5.036, -3.561, 1.888], [-6.294, -6.231, 1.888], [0.0, 0.0, 1.888], [-1.259, -2.67, 1.888], [-2.518, 0.0, 1.888], [-3.777, -2.67, 1.888], [-1.259, -1.78, 3.147], [-2.518, -4.451, 3.147], [-3.777, -1.78, 3.147], [-5.036, -4.451, 3.147], [-6.294, -5.341, 3.147], [-5.036, -0.89, 3.147], [-3.777, -5.341, 3.147], [-2.518, -0.89, 3.147], [-5.036, -3.56, 4.394], [-5.037, -7.134, 4.412], [-6.293, -6.236, 4.392], [-1.256, -2.66, 4.41], [-3.774, -6.241, 4.404], [-2.521, -3.55, 4.403], [-7.547, -7.123, 4.418], [-3.784, -2.671, 4.414], [-5.018, -4.46, 5.623], [-6.321, -5.337, 5.623], [-3.792, -5.342, 5.647], [-2.505, -4.447, 5.646], [-2.555, -0.907, 5.68], [-1.238, -1.774, 5.685], [-3.778, -1.796, 5.706], [-5.052, -0.886, 5.707], [-5.174, -7.117, 6.896], [-2.397, -3.552, 6.897], [-3.9, -6.243, 6.895], [-4.931, -3.632, 6.892], [-6.397, -6.172, 6.89], [-1.118, -2.686, 6.898], [-3.654, -2.711, 6.981], [-2.644, -7.086, 6.981], [-5.012, -4.555, 8.047], [-6.323, -5.243, 8.042], [-2.232, -4.247, 8.15], [-4.066, -5.549, 8.15], [-2.83, -0.646, 8.17], [-0.948, -2.034, 8.174], [-3.377, -1.976, 8.285], [-0.4, -0.704, 8.292], [-4.389, -1.327, 9.68], [-4.35, -6.917, 9.745], [-1.959, -2.877, 9.745], [-5.67, -4.895, 10.668], [-3.154, -4.896, 10.733], [-4.422, -2.775, 11.715], [-6.919, -7.011, 11.719], [-1.888, -1.335, 11.8], [-1.894, -3.834, 12.764], [-4.413, -5.954, 12.764], [-3.156, -1.35, 14.064], [-6.917, -6.066, 14.054], [-4.426, -3.722, 14.052], [-0.632, -1.316, 14.066], [-1.879, -3.792, 15.398], [-4.428, -5.996, 15.398], [-1.897, -1.333, 16.32], [-4.411, -2.784, 16.389], [-6.932, -7.003, 16.389], [-5.672, -4.894, 17.383], [-3.154, -4.893, 17.381], [-1.909, -2.78, 18.374], [-4.399, -7.008, 18.373], [-4.412, -1.333, 18.446], [-4.412, -3.81, 19.37], [-6.932, -5.977, 19.369], [-0.638, -1.333, 20.7], [-4.41, -6.067, 20.712], [-1.9, -3.72, 20.713], [-3.154, -1.333, 20.702]]}}], "notes_on_the_results": {"notes": ["the search could add or remove atoms at the chemical potentials given, as if from a reservoir, and the interface energy includes what that gained; had the two crystals been their only source, with pure elements left over, the same cells would give 6.26 J/m², or less if those elements reacted in turn"]}, "run_times": ["structure search with the learned potential PET-MAD (168 atoms): 1,281 s on 16 vCPUs (AMD EPYC).", "r²SCAN relaxation in our DFT code (168 atoms): 381 s on 16 vCPUs (Intel Xeon).", "r²SCAN single point in our DFT code (168 atoms): 497 s on 16 vCPUs (Intel Xeon)."]}